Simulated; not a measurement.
{"formula": "NaUBr6", "space_group": "C2/c", "property": "refractive index and optical absorption", "method": {"name": "r²SCAN+rVV10 by independent particles, moved to HSE06's gap, without excitons, local fields, phonons or spin–orbit coupling", "program": "dft", "known_error": "We have no test on magnets, and in our tests on 54 other crystals with direct gaps over 1.2 eV, it missed the refractive index measured below the gap by 3% on average."}, "notes": ["Spin–orbit coupling, which is left out, splits a partly filled f shell, and may change the gap and this spectrum markedly.", "The onsets share the error of HSE06's gap. We have no test on such magnets, and in our tests on four magnetic dioxides of actinides HSE06 missed the measured gap by 0.3 eV on average.", "Coordinates of k are in the reciprocal axes of the conventional cell.", "The remaining notes are on the crystal's structure and ground state.", "A partly filled 5f shell has several states in r²SCAN, and a calculation can end in one that is up to 0.1 eV per atom above the lowest, with another gap and another ranking of the magnetic orders.", "The ground state's moments on uranium are the spins alone, without the orbital moments that spin–orbit coupling brings. The real moments on uranium, and their order, may be quite different, or they may vanish.", "r²SCAN puts the filled 5f levels of uranium too high and the empty ones too low, so the real gap may be much wider than r²SCAN's, as it was by 1.5 to 2 eV in our tests of three dioxides.", "With spin–orbit coupling a gap in r²SCAN+rVV10 is usually too narrow, so it needn't be nearer the real one than the gap without.", "r²SCAN+rVV10 can choose the wrong magnetic order, or give one to a crystal that really has none."], "structure": {"cell": {"a": 7.055, "b": 12.137, "c": 12.81, "beta": 100.75}, "sites": [["Na", "4e", 0, 0.0825, 0.25], ["U", "4e", 0, 0.417, 0.25], ["Br", "8f", 0.1186, 0.2627, 0.1254], ["Br", "8f", 0.1113, 0.4245, 0.6282], ["Br", "8f", 0.1484, 0.0855, 0.6237]], "relaxed_in": "r²SCAN+rVV10", "starting_structure": "a guess, made by putting other elements into another crystal's structure, and relaxing or resizing it with learned potentials"}, "values": {"refractive_index_at_long_wavelengths": 1.92, "electronic_permittivity": 3.67, "refractive_index_at_589_nm": 2.0, "refractive_index_at_589_nm_by_polarisation": {"nearly perpendicular to the bc plane": 1.99, "along b": 2.0, "at 5° from c": 2.0}, "birefringence_at_long_wavelengths": 0.008, "birefringence_at_589_nm": 0.011, "abbe_number": 14, "onset_of_direct_absorption_at_1_per_μm_eV": 3.48, "onset_above_band_gap_eV": 0.5, "onset_of_direct_absorption_at_10_per_μm_eV": 3.55, "direct_absorption_at_589_nm_per_μm": 0, "efficiency_of_an_ideal_solar_cell_0.5_μm_thick_by_direct_absorption_percent": 1.5}, "ground_state": {"method": "r²SCAN+rVV10", "program": "dft", "energy_above_hull_meV_per_atom": 0, "magnetic_order": "antiferromagnetic"}, "notes_on_the_results": {"notes": ["Every transition is moved up by 1.35 eV, which makes the least direct gap 2.98 eV, as in HSE06. That is also its band gap.", "The transition across r²SCAN+rVV10's least direct gap, at the zone-boundary point k = (0.5, 0.5, 0), is forbidden or nearly so: its Kane energy 2|p|²/m is under 0.01 eV. The first transition at that point whose mean Kane energy is 1 eV or more lies 2.82 eV higher.", "Direct absorption that is under 1 per μm, but can still matter in a thick piece, begins at the least direct gap of 2.98 eV.", "The polarisations' onsets lie close together: their spread, from where one reaches 1 per μm to where all do, is 0.03 eV.", "Up to 10 eV, the mean ε₂, smoothed by 0.1 eV, has peaks of 3.5 at 3.9 eV, 2.3 at 4.5 eV, 3.6 at 5.9 eV and 3.6 at 7.2 eV.", "Sunlight (AM1.5G) offers 2.0 mA/cm² above the band gap of 2.98 eV, of which a film 500 nm thick on a mirror, with no reflection at its front, absorbs 0.6. With only the radiative loss of a perfect absorber with that gap, a film's efficiency would be 1.5%.", "In a magnet one shift for all transitions is crude, and those within an ion's own shell, which colour many such crystals, are missing. Local fields would lower the index and the absorption most for light polarised perpendicular to its layers. In our tests on four layered semiconductors, that index less the one within the layers was 0.2 to 0.6 too high, so a large birefringence may be half the real one, and a small one many times too small or of the wrong sign. With uranium, spin–orbit coupling could lower the edge by anything from almost nothing to about 1.2 eV, and no value from this spectrum is corrected for that. If p, d or f levels of uranium form a band edge, spin–orbit coupling mixes them, which can brighten a weak or forbidden transition, though not one that parity forbids. r²SCAN+rVV10 misplaces the f levels of uranium, so the transitions from or to them are unreliable."]}, "run_times": {"this_property": ["HSE06 single point with band energies (16 atoms, 18 k-points, bands at 4 k-points, spin-polarised): 4.7 min on 16 vCPUs (AMD EPYC).", "HSE06 single point with band energies (16 atoms, 18 k-points, bands at 4 k-points, spin-polarised): 2.5 min on 32 vCPUs (AMD EPYC).", "PBEsol+U single point, 2 runs (16 atoms, 9 k-points, spin-polarised): 13 to 16 s each on 4 vCPUs (AMD EPYC).", "PBEsol+U search for the lowest filling of the orbitals (16 atoms, 9 k-points, spin-polarised, light settings): 42 s on 4 vCPUs (AMD EPYC).", "r²SCAN+rVV10 single point with independent-particle optics, 2 runs (16 atoms, 75 k-points, spin-polarised): 70 s (1 k-point for the optics, 56 empty bands) and 9.4 min (117 empty bands, k·p interpolation between the k-points) on 16 vCPUs (AMD EPYC).", "Together these used 5.5 vCPU-hours."]}}